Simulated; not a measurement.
{"formula": "Na2BaOsO5", "space_group": "Immm", "property": "Mössbauer parameters", "of": {"nucleus": "189Os"}, "method": {"name": "r²SCAN", "program": "dft", "known_error": "These runs use the DFT code's usual PAW data, as the ground state did."}, "notes": ["The parameters are for atoms at rest. Velocities are for the γ ray of 36.2 keV. The coupling is eQVzz, for the ground level's tabulated quadrupole moment Q of +860 mb (Stone, IAEA, INDC(NDS)-0833, 2021).", "The hyperfine field rests on the calculated magnetic order, leaves out its orbital and dipolar parts, which can be as large, and isn't given as a value. It has hardly been tested at this nucleus, and may be several times off.", "The isomer shift is against a source of ¹⁸⁹Ir, from the density at the nucleus by a straight line that is fitted to the measured shifts of 5 sites. So few sites, none of them in an alloy, make the known error itself unsure, and three of them are complex ions, which we calculated in salts of our own choice. We haven't compared this nucleus's calculated couplings with measured ones.", "Spin–orbit coupling is left out, which can move the gradients at and beside Os. In our tests it moved some heavy elements' by next to nothing, and Bi's in Bi₂Se₃ by over half.", "The gradients are those of the magnetic state, whose order, uneven filling of the orbitals or slight distortion can give a site a gradient or an asymmetry that the structure's symmetry forbids.", "The gradient at Os depends on how its open d shell is filled, which spin–orbit coupling, left out here, can change. In our tests on four salts of Fe with nearly degenerate d orbitals, the splittings were mostly 1.6 to 3 times too large.", "The remaining notes are on the crystal's structure and ground state.", "The magnetic orders were compared without spin–orbit coupling, which is strong on Os, and can change which is lowest.", "r²SCAN can choose the wrong magnetic order, or give one to a crystal that really has none."], "caution": "The crystal's structure or ground state is in some doubt; see the notes after the results.", "structure": {"cell": {"a": 3.883, "b": 5.784, "c": 11.046}, "sites": [["Na", "4i", 0, 0, 0.2805], ["Ba", "2b", 0, 0.5, 0.5], ["Os", "2d", 0.5, 0, 0.5], ["O", "2c", 0.5, 0.5, 0], ["O", "8l", 0, 0.267, 0.1217]], "relaxed_in": "r²SCAN", "starting_structure": "a calculated one from the Alexandria database"}, "values": {"sites": {"Os": {"isomer_shift_mm_per_s": -0.85, "quadrupole_coupling_mm_per_s": 3.37, "Vzz_1e21_V_per_m2": 4.73, "asymmetry": 0.06, "Vzz_axis": "along a (towards a neighbouring O)", "contact_hyperfine_field_T": null}}}, "ground_state": {"method": "r²SCAN", "program": "dft", "energy_above_hull_meV_per_atom": 57, "magnetic_order": "antiferromagnetic"}, "notes_on_the_results": {"notes": ["At Os the calculation gives a contact hyperfine field of size 63.5 T.", "By Löwdin's projections in the DFT code, Os's d orbitals hold 5.65 electrons, and dxy + dx²−y² − (dxz + dyz)/2 − dz² is −0.31, with z along the axis of Vzz. These counts move charge from anions to cations, so they compare only between sites with like neighbours, and to about 0.03 electron. A positive imbalance makes Vzz more positive, but uneven p orbitals, which aren't counted, often outweigh it.", "The remaining notes are on the crystal's structure and ground state.", "Without a U, the gap in r²SCAN of a compound with moments on an open d shell can be several times too narrow."]}, "run_times": {"this_property": ["r²SCAN single point with electric field gradients (18 atoms, 180 k-points, spin-polarised): 1.8 min on 4 vCPUs (Intel Xeon).", "r²SCAN single point (18 atoms, 180 k-points, spin-polarised): 17 s on 16 vCPUs (Intel Xeon).", "Together these used 12 vCPU-minutes."]}}